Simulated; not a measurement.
{"formula": "SrPd12", "space_group": "I4/mmm", "property": "relaxed structure and formation energy", "method": {"name": "r²SCAN", "program": "dft", "known_error": "On alloys and other crystals with few anions or none in our tests, it missed measured formation enthalpies by 0.05 eV per atom and volumes by 1.5% on average. Its competing phases and elements may have used any of our builds. Put on one zero, their energies agreed within 0.13 meV per atom in nine of ten, but about one magnetic run in fifty ended in another state."}, "notes": ["A learned potential took the relaxation's first steps, and DFT finished it. No distortion of lower symmetry was looked for, except any that an order of spins or orbitals brings, so the crystal may be unstable against one.", "The hull is built from a list of measured and predicted phases of these elements, in the same method. Most of those were relaxed by a learned potential and then loosely by DFT, which in a few left the potential's cell as it was.", "In our tests the cohesive energies of 22 transition metals missed by 0.4 eV per atom on average, and a compound carries its elements' errors in proportion.", "The states at the Fermi level are averaged over about 0.1 eV.", "A label such as Pd1 counts that element's sites, in the structure's order.", "Our list of phases has no other structure of this formula, so none was compared."], "caution": "Some of these results are doubtful; see the notes after them.", "values": {"formation_energy_eV_per_atom": -0.134, "energy_above_hull_meV_per_atom": 42, "cohesive_energy_eV_per_atom": 4.06, "band_gap_eV": 0.0, "states_at_fermi_level_per_eV_per_atom": 1.47, "unenhanced_sommerfeld_coefficient_mJ_per_K2_per_mol_of_atoms": 3.48, "density_g_per_cm3": 10.47, "volume_Å3_per_atom": 16.65, "magnetic_order": "none", "kind_of_order_is_decided_in_this_method": false, "list_of_orders": [{"order": "parallel spins", "energy_meV_per_magnetic_atom": -0.7}, {"order": "no moments", "energy_meV_per_magnetic_atom": 0}], "dimensions_of_bonding": 3, "is_polar": false, "nearest_neighbours_Å": {"Pd–Pd": 2.62, "Sr–Pd": 3.22}, "neighbours": {"Sr": "20 Pd (4 at 3.22, 8 at 3.31 and 8 at 3.47 Å)", "Pd1": "10 Pd (2 at 2.62, 4 at 2.63 and 4 at 2.79 Å) and 2 Sr at 3.47 Å [icosahedron]", "Pd2": "13 Pd at 2.65 to 3.22 Å and 1 Sr at 3.22 Å", "Pd3": "10 Pd at 2.63 to 2.88 Å and 2 Sr at 3.31 Å [distorted icosahedron]"}, "lowest_mixture_of_other_formulas": [{"formula": "Pd", "share_of_atoms": 0.538}, {"formula": "SrPd5", "space_group": "P6/mmm", "share_of_atoms": 0.462, "formation_energy_eV_per_atom": -0.382, "structure_is_from": "the Materials Project"}], "energy_above_that_mixture_meV_per_atom": 42}, "structure": {"cell": {"a": 9.097, "c": 5.232}, "sites": [["Sr", "2a", 0, 0, 0], ["Pd", "8f", 0.25, 0.25, 0.25], ["Pd", "8i", 0.3544, 0, 0], ["Pd", "8j", 0.2769, 0.5, 0]], "relaxed_in": "r²SCAN", "before_relaxation": {"source": "a calculated one from the Alexandria database", "space_group": "I4/mmm", "cell": {"a": 9.185, "c": 5.293}, "sites": [["Sr", "2a", 0, 0, 0], ["Pd", "8f", 0.25, 0.25, 0.25], ["Pd", "8i", 0.3542, 0, 0], ["Pd", "8j", 0.2771, 0.5, 0]]}}, "notes_on_the_results": {"notes": ["The formation energy is relative to fcc Sr (ferromagnetic in r²SCAN, unlike the real metal; the moments lower that metal by about 8 meV per Sr atom) and fcc Pd (ferromagnetic in r²SCAN, unlike the real metal; the moments lower that metal by about 10 meV per Pd atom).", "The relaxed crystal is itself among the listed phases, one from Alexandria.", "The magnetic order is undecided, since the lowest states are too close to rank with confidence. One of them has a net moment of 1.4 μB per formula unit, and the values are for another.", "This is the lowest state found from eight collinear starts. The list's distances and energies, per Pd, are from rougher runs with fewer k-points, on the structure relaxed from parallel spins. With the full k-points, and relaxed only where that promised a gain, this state lies within 0.1 meV per Pd of parallel spins."]}, "run_times": {"relaxation_and_ground_state": ["The learned potential PET-MAD, first guess at the structure, which DFT may not use (13 atoms): 13 s on 4 vCPUs (AMD EPYC).", "r²SCAN single point, 12 runs (13 atoms): from 7 s (45 k-points, spin-polarised) to 80 s (384 k-points, spin-polarised) on 4 vCPUs, summing to 7.0 min.", "r²SCAN single point, 4 runs (13 atoms, 160 k-points, spin-polarised, light settings): 8 to 53 s each on 16 vCPUs, summing to 1.7 min.", "r²SCAN relaxation (13 atoms, 160 k-points, 6 steps): 34 s on 4 vCPUs (Intel Xeon Platinum 8488C).", "r²SCAN single point with band energies (13 atoms, 256 k-points, bands at 140 k-points): 57 s on 4 vCPUs (Intel Xeon 6975P-C).", "Together these used 62 vCPU-minutes."]}}